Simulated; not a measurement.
{"formula": "ZrTi2N", "space_group": "Cmmm", "property": "surface energy and work function", "of": {"face": "(1 0 0)", "termination": "ZrTi2N, with ZrTi2N at 2.33 Å beneath it as cut"}, "method": {"name": "r²SCAN on a slab", "program": "dft", "known_error": "In our r²SCAN tests, work functions were 0.2 eV too low on average and up to 0.7 (37 faces of 16 crystals), and five elements' mean surface energies within 21% of measurement; compounds' are untested."}, "notes": ["The surface stress is rough: in our test on one face of a metal, it went from 0.8 to 1.9 N/m with the mesh and the thickness.", "The cut breaks 30.8 Zr–Ti (3.10 Å), 7.7 Ti–Ti (2.78 Å) and 7.7 Zr–N (2.33 Å) bonds per nm², for the two new faces together.", "The slab is bare and stoichiometric. A learned potential (PET-OMat) chose its cut and starting positions, from which r²SCAN relaxed it. A reconstruction may have been missed, and no other thickness was tried."], "values": {"surface_energy_J_per_m2": 1.97, "work_function_eV": 4.17, "tensile_surface_stress_averaged_over_directions_N_per_m": 2.5, "outer_atoms_move_out_from_slab_middle_A": {"Ti": -0.05, "N": 0.1, "Zr": -0.1}}, "structure": {"cell": {"a": 4.665, "b": 8.489, "c": 3.058}, "sites": [["Zr", "2a", 0, 0, 0], ["Ti", "4j", 0, 0.3394, 0.5], ["N", "2b", 0.5, 0, 0]], "relaxed_in": "r²SCAN", "starting_structure": "a calculated one, made by putting other elements into a structure from the Materials Project or the Crystallography Open Database and relaxing it with the learned potential PET-OMat", "slab": {"atoms": 28, "thickness_A": 16.3, "surface_cell": {"a": 3.06, "b": 8.49, "gamma": 90.0}}}, "ground_state": {"method": "r²SCAN", "program": "dft", "energy_above_hull_meV_per_atom": 0, "magnetic_order": "none"}, "run_times": {"this_property": ["The learned potential PET-OMat, first guess at the structure, which DFT may not use (4 atoms): 9 s on 4 vCPUs (Intel Xeon).", "The learned potential PET-OMat, screening and relaxations of candidate slabs, 3 runs (at most 112 atoms): from 26 s (1 face) to 86 s (13 faces) on 16 vCPUs, summing to 2.5 min.", "r²SCAN relaxation in a fixed cell (28 atoms, 60 k-points, cell with vacuum, 4 steps): 24 s on 16 vCPUs (AMD EPYC).", "r²SCAN single point (28 atoms, 126 k-points, cell with vacuum): 28 s on 16 vCPUs (AMD EPYC 9R45).", "r²SCAN single point, 2 runs (4 atoms): 37 s (3,456 k-points) and 50 s (3,528 k-points) on 4 vCPUs.", "r²SCAN relaxation in a fixed cell, 3 runs (cell with vacuum, 5 steps): from 20 s (16 atoms, 96 k-points) to 66 s (32 atoms, 48 k-points) on 16 vCPUs (Intel Xeon), summing to 2.1 min.", "r²SCAN single point, 4 runs: from 13 s (8 atoms, 1,728 k-points) to 44 s (16 atoms, 216 k-points, cell with vacuum) on 16 vCPUs, summing to 1.9 min.", "r²SCAN single point (4 atoms, 3,456 k-points): 46 s on 4 vCPUs (Intel Xeon).", "Together these used 2.1 vCPU-hours.", "These runs were for 4 cuts of its faces together."]}}